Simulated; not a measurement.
{"material": "Ge/Al₀.₃₇₅Ga₀.₆₂₅As on Ge(110)", "family": "junctions between semiconductors of different families", "design": {"substrate": "Ge", "face": "110", "first": "Ge", "second": "Al0.375Ga0.625As"}, "junction": "Ge/Al₀.₃₇₅Ga₀.₆₂₅As on Ge(110)", "substrate": "Ge", "face": "110", "method": "VASP. Each layer is strained to the substrate's lattice and relaxed in r²SCAN+rVV10. Its band edges are HSE06's, plus the shift that spin–orbit coupling gives the valence edge in r²SCAN. A superlattice of the two, relaxed in r²SCAN, lines them up. An alloy's conduction edge is the centre of its lowest unfolded valley. Its valence edge comes from the centre of its cell's three top levels, split again by the standard three-band formula, with its parents' calculated splitting under this strain and the cell's own strength of spin–orbit coupling.", "check_against_measurements": {"summary": "Against 14 measured junctions between families, the barrier for holes missed by 0.38 eV on average and by up to 0.75. Ten have germanium or its tin alloy as one side, six of them from one laboratory, and all ten steps came out too large in size. Only two join a III–V to a II–VI, and both came out about 0.2 eV too small. The other two, with silicon and copper chloride, came out 0.6 eV too small, and silicon-rich layers were left out of these rules after that was seen. Ten were measured on (001), where the offset depends on the interface's make-up, and all were calculated on (110). Barriers for electrons missed by 0.34 on average, their changes were no better than predicting none, and the gaps weren't scored.", "properties": {"barrier for holes": {"bar": "missed, with values 0.38 eV off on average against a bar of 0.34, though its error in a change is 0.17 where predicting no change has 0.49", "least_change_taken_as_resolved": "0.65 eV"}}, "failed": {"barrier for electrons": "an error in a change of 0.34 eV, against a bar of 0.17 and 0.33 for predicting no change"}}, "limits": "The atoms are at rest and the interfaces abrupt. Each layer is taken as coherent and uniform, whether or not it could be grown so. This method's gaps are mostly too small, by up to about 0.3 eV in cubic III–V compounds, 0.5 in cubic II–VI ones and 0.9 in ZnO, so it can close a narrow gap that is really open. Real interfaces between families mix and dope each other, which is left out. Against the centre of the top levels in cells of 256 atoms, in r²SCAN without spin–orbit coupling, an alloy's valence edge was mostly within 0.04 eV, but up to 0.12 too low in alloys of very unlike anions, whose highest, partly localised level lay up to 0.18 above it. The small cell also mixes the valleys, so the conduction edge can lie 0.3 eV above the cell's lowest level, and is then uncertain by about 0.1.", "definition": "A barrier is the step in energy that a carrier meets in passing from the first layer into the second, as the mean of the superlattice's two interfaces. For electrons it is the second layer's conduction edge less the first's, and for holes the first layer's valence edge less the second's.", "barriers_eV": {"HSE06": {"electrons": 0.257, "holes": 0.846}, "HSE06 with spin–orbit coupling": {"electrons": 0.257, "holes": 0.839}}, "alignment_as_calculated": "of type I, with both carriers in the first layer, though its smaller barrier is near enough to zero for the method's error to change the type", "first_layer": {"material": "Ge", "cell": "four atoms", "unstrained_a_by_Vegards_law_A": 5.65, "mean_strain_in_plane_percent": 0.0, "strain_along_growth_axis_percent": -0.0, "mean_tensile_stress_in_plane_GPa": -0.1, "mean_bond_lengths_A": {"Ge–Ge": 2.447}, "band_gap_eV": {"HSE06": 0.812, "HSE06 with spin–orbit coupling": 0.716}, "HSE06_valleys_above_conduction_edge_eV": {"L": [-0.0, -0.0, 0.0, 0.0], "Γ": [0.09], "Δ": [0.24, 0.24, 0.24], "X": [0.44, 0.44, 0.44]}, "r2SCAN_splitting_of_top_two_valence_bands_eV": 0.0, "structure_before_relaxing": {"cell_A": [[3.995, 0.0, 0.0], [0.0, 5.65, 0.0], [0.0, 0.0, 3.995]], "symbols": ["Ge", "Ge", "Ge", "Ge"], "positions_A": [[0.0, 0.0, 0.999], [0.0, 1.412, 2.996], [1.998, 2.825, 2.996], [1.998, 4.238, 0.999]]}, "structure_after_relaxing": {"cell_A": [[3.995, 0.0, 0.0], [0.0, 5.65, 0.0], [0.0, 0.0, 3.995]], "symbols": ["Ge", "Ge", "Ge", "Ge"], "positions_A": [[0.0, 0.0, 0.999], [0.0, 1.412, 2.996], [1.998, 2.825, 2.996], [1.998, 4.238, 0.999]]}}, "second_layer": {"material": "Al0.375Ga0.625As", "cell": "one special quasirandom structure of 32 atoms", "unstrained_a_by_Vegards_law_A": 5.656, "mean_strain_in_plane_percent": -0.11, "strain_along_growth_axis_percent": 0.1, "mean_tensile_stress_in_plane_GPa": -0.2, "mean_bond_lengths_A": {"Al–As": 2.448, "Ga–As": 2.448}, "band_gap_eV": {"HSE06": 1.915, "HSE06 with spin–orbit coupling": 1.813}, "HSE06_valleys_above_conduction_edge_eV": {"Γ": [0.0], "X": [0.14, 0.14, 0.12], "Δ": [0.18, 0.18, 0.16], "L": [0.21, 0.21, 0.2, 0.2]}, "splitting_of_top_two_valence_bands_from_its_parents_under_this_strain_eV": 0.009, "small_cells_own_highest_level_above_the_valence_edge_eV": -0.001, "structure_before_relaxing": {"cell_A": [[7.99, 0.0, 0.0], [0.0, 11.3, 0.0], [0.0, 0.0, 8.004]], "symbols": ["Al", "As", "Al", "As", "Ga", "As", "Al", "As", "Al", "As", "Ga", "As", "Al", "As", "Ga", "As", "Ga", "As", "Ga", "As", "Ga", "As", "Ga", "As", "Al", "As", "Ga", "As", "Ga", "As", "Ga", "As"], "positions_A": [[0.0, 0.0, 1.0], [0.0, 1.412, 3.001], [1.998, 2.825, 3.001], [1.998, 4.238, 1.0], [0.0, 0.0, 5.002], [0.0, 1.412, 7.003], [1.998, 2.825, 7.003], [1.998, 4.238, 5.002], [0.0, 5.65, 1.0], [0.0, 7.062, 3.001], [1.998, 8.475, 3.001], [1.998, 9.888, 1.0], [0.0, 5.65, 5.002], [0.0, 7.062, 7.003], [1.998, 8.475, 7.003], [1.998, 9.888, 5.002], [3.995, 0.0, 1.0], [3.995, 1.412, 3.001], [5.993, 2.825, 3.001], [5.993, 4.238, 1.0], [3.995, 0.0, 5.002], [3.995, 1.412, 7.003], [5.993, 2.825, 7.003], [5.993, 4.238, 5.002], [3.995, 5.65, 1.0], [3.995, 7.062, 3.001], [5.993, 8.475, 3.001], [5.993, 9.888, 1.0], [3.995, 5.65, 5.002], [3.995, 7.062, 7.003], [5.993, 8.475, 7.003], [5.993, 9.888, 5.002]]}, "structure_after_relaxing": {"cell_A": [[7.99, 0.0, 0.0], [0.0, 11.3, 0.0], [0.0, 0.0, 8.007]], "symbols": ["Al", "As", "Al", "As", "Ga", "As", "Al", "As", "Al", "As", "Ga", "As", "Al", "As", "Ga", "As", "Ga", "As", "Ga", "As", "Ga", "As", "Ga", "As", "Al", "As", "Ga", "As", "Ga", "As", "Ga", "As"], "positions_A": [[-0.004, -0.001, 1.001], [0.002, 1.411, 3.002], [1.998, 2.828, 3.004], [1.997, 4.237, 1.001], [-0.003, -0.001, 5.004], [0.002, 1.411, 7.006], [1.998, 2.828, 7.004], [1.997, 4.238, 5.004], [0.001, 5.653, 1.001], [-0.001, 7.062, 3.002], [1.999, 8.477, 3.004], [1.997, 9.889, 1.001], [0.002, 5.656, 5.004], [-0.001, 7.062, 7.006], [1.999, 8.477, 7.005], [1.998, 9.889, 5.004], [3.998, -0.004, 1.001], [3.993, 1.409, 3.002], [5.991, 2.821, 3.004], [5.993, 4.238, 1.001], [3.999, -0.002, 5.004], [3.993, 1.409, 7.006], [5.991, 2.821, 7.004], [5.994, 4.239, 5.004], [3.994, 5.649, 1.001], [3.997, 7.061, 3.002], [5.991, 8.478, 3.004], [5.993, 9.885, 1.001], [3.996, 5.653, 5.004], [3.997, 7.061, 7.007], [5.991, 8.478, 7.005], [5.993, 9.886, 5.004]]}}, "superlattice_before_relaxing": {"cell_A": [[7.99, 0.0, 0.0], [0.0, 11.3, 0.0], [0.0, 0.0, 31.994]], "symbols": ["Ge", "Ge", "Ge", "Ge", "Ge", "Ge", "Ge", "Ge", "Ge", "Ge", "Ge", "Ge", "Ge", "Ge", "Ge", "Ge", "Ge", "Ge", "Ge", "Ge", "Ge", "Ge", "Ge", "Ge", "Ge", "Ge", "Ge", "Ge", "Ge", "Ge", "Ge", "Ge", "Ge", "Ge", "Ge", "Ge", "Ge", "Ge", "Ge", "Ge", "Ge", "Ge", "Ge", "Ge", "Ge", "Ge", "Ge", "Ge", "Ge", "Ge", "Ge", "Ge", "Ge", "Ge", "Ge", "Ge", "Ge", "Ge", "Ge", "Ge", "Ge", "Ge", "Ge", "Ge", "Al", "As", "Al", "As", "Ga", "As", "Al", "As", "Al", "As", "Ga", "As", "Al", "As", "Ga", "As", "Ga", "As", "Ga", "As", "Ga", "As", "Ga", "As", "Al", "As", "Ga", "As", "Ga", "As", "Ga", "As", "Al", "As", "Al", "As", "Ga", "As", "Al", "As", "Al", "As", "Ga", "As", "Al", "As", "Ga", "As", "Ga", "As", "Ga", "As", "Ga", "As", "Ga", "As", "Al", "As", "Ga", "As", "Ga", "As", "Ga", "As"], "positions_A": [[7.99, 0.0, 0.999], [7.99, 1.412, 2.996], [1.998, 2.825, 2.996], [1.998, 4.238, 0.999], [7.99, 0.0, 4.994], [7.99, 1.412, 6.992], [1.998, 2.825, 6.992], [1.998, 4.238, 4.994], [7.99, 0.0, 8.989], [7.99, 1.412, 10.987], [1.998, 2.825, 10.987], [1.998, 4.238, 8.989], [7.99, 0.0, 12.984], [7.99, 1.412, 14.982], [1.998, 2.825, 14.982], [1.998, 4.238, 12.984], [7.99, 5.65, 0.999], [7.99, 7.062, 2.996], [1.998, 8.475, 2.996], [1.998, 9.888, 0.999], [7.99, 5.65, 4.994], [7.99, 7.062, 6.992], [1.998, 8.475, 6.992], [1.998, 9.888, 4.994], [7.99, 5.65, 8.989], [7.99, 7.062, 10.987], [1.998, 8.475, 10.987], [1.998, 9.888, 8.989], [7.99, 5.65, 12.984], [7.99, 7.062, 14.982], [1.998, 8.475, 14.982], [1.998, 9.888, 12.984], [3.995, 0.0, 0.999], [3.995, 1.412, 2.996], [5.993, 2.825, 2.996], [5.993, 4.238, 0.999], [3.995, 0.0, 4.994], [3.995, 1.412, 6.992], [5.993, 2.825, 6.992], [5.993, 4.238, 4.994], [3.995, 0.0, 8.989], [3.995, 1.412, 10.987], [5.993, 2.825, 10.987], [5.993, 4.238, 8.989], [3.995, 0.0, 12.984], [3.995, 1.412, 14.982], [5.993, 2.825, 14.982], [5.993, 4.238, 12.984], [3.995, 5.65, 0.999], [3.995, 7.062, 2.996], [5.993, 8.475, 2.996], [5.993, 9.888, 0.999], [3.995, 5.65, 4.994], [3.995, 7.062, 6.992], [5.993, 8.475, 6.992], [5.993, 9.888, 4.994], [3.995, 5.65, 8.989], [3.995, 7.062, 10.987], [5.993, 8.475, 10.987], [5.993, 9.888, 8.989], [3.995, 5.65, 12.984], [3.995, 7.062, 14.982], [5.993, 8.475, 14.982], [5.993, 9.888, 12.984], [7.987, 11.299, 16.981], [0.002, 1.411, 18.983], [1.998, 2.828, 18.985], [1.997, 4.237, 16.981], [7.988, 11.299, 20.985], [0.002, 1.411, 22.987], [1.998, 2.828, 22.985], [1.997, 4.238, 20.985], [0.001, 5.653, 16.981], [7.989, 7.062, 18.983], [1.999, 8.477, 18.984], [1.997, 9.889, 16.981], [0.002, 5.656, 20.985], [7.989, 7.062, 22.987], [1.999, 8.477, 22.985], [1.998, 9.889, 20.985], [3.998, 11.296, 16.981], [3.993, 1.409, 18.983], [5.991, 2.821, 18.985], [5.993, 4.238, 16.981], [3.999, 11.298, 20.985], [3.993, 1.409, 22.987], [5.991, 2.821, 22.985], [5.994, 4.239, 20.985], [3.994, 5.649, 16.981], [3.997, 7.061, 18.982], [5.991, 8.478, 18.984], [5.993, 9.885, 16.981], [3.996, 5.653, 20.985], [3.997, 7.061, 22.987], [5.991, 8.478, 22.985], [5.993, 9.886, 20.985], [7.987, 11.299, 24.988], [0.002, 1.411, 26.99], [1.998, 2.828, 26.991], [1.997, 4.237, 24.988], [7.988, 11.299, 28.992], [0.002, 1.411, 30.994], [1.998, 2.828, 30.992], [1.997, 4.238, 28.992], [0.001, 5.653, 24.988], [7.989, 7.062, 26.99], [1.999, 8.477, 26.991], [1.997, 9.889, 24.988], [0.002, 5.656, 28.992], [7.989, 7.062, 30.994], [1.999, 8.477, 30.992], [1.998, 9.889, 28.992], [3.998, 11.296, 24.988], [3.993, 1.409, 26.99], [5.991, 2.821, 26.992], [5.993, 4.238, 24.988], [3.999, 11.298, 28.992], [3.993, 1.409, 30.994], [5.991, 2.821, 30.992], [5.994, 4.239, 28.992], [3.994, 5.649, 24.988], [3.997, 7.061, 26.989], [5.991, 8.478, 26.991], [5.993, 9.885, 24.988], [3.996, 5.653, 28.992], [3.997, 7.061, 30.994], [5.991, 8.478, 30.992], [5.993, 9.886, 28.992]]}, "superlattice_after_relaxing": {"cell_A": [[7.99, 0.0, 0.0], [0.0, 11.3, 0.0], [0.0, 0.0, 31.994]], "symbols": ["Ge", "Ge", "Ge", "Ge", "Ge", "Ge", "Ge", "Ge", "Ge", "Ge", "Ge", "Ge", "Ge", "Ge", "Ge", "Ge", "Ge", "Ge", "Ge", "Ge", "Ge", "Ge", "Ge", "Ge", "Ge", "Ge", "Ge", "Ge", "Ge", "Ge", "Ge", "Ge", "Ge", "Ge", "Ge", "Ge", "Ge", "Ge", "Ge", "Ge", "Ge", "Ge", "Ge", "Ge", "Ge", "Ge", "Ge", "Ge", "Ge", "Ge", "Ge", "Ge", "Ge", "Ge", "Ge", "Ge", "Ge", "Ge", "Ge", "Ge", "Ge", "Ge", "Ge", "Ge", "Al", "As", "Al", "As", "Ga", "As", "Al", "As", "Al", "As", "Ga", "As", "Al", "As", "Ga", "As", "Ga", "As", "Ga", "As", "Ga", "As", "Ga", "As", "Al", "As", "Ga", "As", "Ga", "As", "Ga", "As", "Al", "As", "Al", "As", "Ga", "As", "Al", "As", "Al", "As", "Ga", "As", "Al", "As", "Ga", "As", "Ga", "As", "Ga", "As", "Ga", "As", "Ga", "As", "Al", "As", "Ga", "As", "Ga", "As", "Ga", "As"], "positions_A": [[7.99, 0.024, 1.027], [7.993, 1.505, 2.985], [1.998, 2.922, 2.998], [1.998, 4.26, 0.956], [7.991, 0.081, 4.982], [7.991, 1.492, 6.983], [1.998, 2.905, 6.999], [1.998, 4.316, 5.002], [7.99, 0.081, 8.982], [7.99, 1.494, 10.978], [1.997, 2.907, 10.998], [1.998, 4.318, 8.997], [7.99, 0.098, 12.979], [7.99, 1.433, 15.022], [1.993, 2.845, 14.939], [1.999, 4.334, 12.992], [7.995, 5.674, 1.034], [7.989, 7.153, 2.987], [1.998, 8.565, 2.999], [1.999, 9.916, 0.965], [7.99, 5.73, 4.984], [7.99, 7.141, 6.984], [1.998, 8.555, 6.998], [1.998, 9.967, 5.0], [7.99, 5.731, 8.983], [7.99, 7.142, 10.98], [1.997, 8.556, 10.998], [1.997, 9.967, 8.997], [7.99, 5.747, 12.982], [7.989, 7.088, 15.021], [1.998, 8.496, 14.942], [1.995, 9.982, 12.994], [3.996, 0.025, 1.029], [3.993, 1.505, 2.986], [5.993, 2.915, 2.998], [5.993, 4.269, 0.966], [3.995, 0.081, 4.983], [3.995, 1.492, 6.984], [5.993, 2.904, 6.998], [5.993, 4.316, 5.0], [3.995, 0.08, 8.984], [3.995, 1.494, 10.98], [5.993, 2.907, 10.998], [5.992, 4.318, 8.997], [3.995, 0.091, 12.978], [3.996, 1.441, 15.011], [5.997, 2.847, 14.943], [5.991, 4.334, 12.993], [3.991, 5.674, 1.03], [3.996, 7.153, 2.985], [5.993, 8.566, 3.002], [5.992, 9.916, 0.967], [3.995, 5.73, 4.982], [3.995, 7.142, 6.983], [5.993, 8.555, 6.998], [5.993, 9.969, 5.001], [3.995, 5.731, 8.983], [3.995, 7.144, 10.979], [5.993, 8.556, 10.998], [5.993, 9.967, 8.997], [3.995, 5.748, 12.981], [3.996, 7.088, 15.021], [5.992, 8.497, 14.94], [5.994, 9.982, 12.993], [7.989, 11.255, 16.989], [0.003, 1.328, 19.011], [2.0, 2.737, 18.995], [1.996, 4.181, 17.008], [7.988, 11.222, 21.005], [0.003, 1.338, 22.998], [1.998, 2.753, 22.981], [1.997, 4.163, 20.982], [0.001, 5.61, 16.986], [7.99, 6.981, 19.009], [2.001, 8.392, 18.989], [2.003, 9.839, 17.004], [0.002, 5.579, 21.003], [7.989, 6.986, 22.998], [1.999, 8.401, 22.98], [1.999, 9.813, 20.983], [3.997, 11.276, 16.958], [3.992, 1.325, 19.004], [5.989, 2.731, 18.994], [5.994, 4.184, 17.009], [3.999, 11.222, 20.999], [3.992, 1.337, 22.994], [5.991, 2.746, 22.98], [5.996, 4.164, 20.983], [3.994, 5.605, 16.984], [3.996, 6.976, 19.009], [5.989, 8.392, 18.987], [5.987, 9.838, 17.002], [3.998, 5.576, 21.005], [3.996, 6.986, 23.0], [5.991, 8.402, 22.98], [5.993, 9.811, 20.982], [7.987, 11.224, 24.991], [0.002, 1.335, 26.99], [1.997, 2.749, 26.973], [1.996, 4.162, 24.978], [7.986, 11.208, 28.983], [-0.004, 1.364, 30.963], [1.999, 2.784, 30.984], [1.996, 4.158, 28.963], [0.0, 5.576, 24.994], [7.989, 6.986, 26.993], [1.999, 8.401, 26.974], [1.996, 9.814, 24.977], [-0.0, 5.569, 28.988], [7.99, 7.017, 30.971], [1.997, 8.452, 31.015], [1.998, 9.802, 28.97], [3.998, 11.219, 24.988], [3.992, 1.334, 26.988], [5.99, 2.744, 26.976], [5.994, 4.163, 24.978], [4.0, 11.207, 28.98], [4.0, 1.363, 30.963], [5.991, 2.802, 31.015], [5.996, 4.154, 28.971], [3.995, 5.57, 24.993], [3.996, 6.984, 26.99], [5.991, 8.4, 26.974], [5.994, 9.811, 24.977], [3.999, 5.566, 28.989], [3.995, 7.02, 30.969], [5.993, 8.452, 31.019], [5.993, 9.797, 28.971]]}, "run_times": ["r²SCAN+rVV10 relaxation of a strained layer in VASP, 2 runs (4 to 32 atoms): 65 to 756 s each on 16 vCPUs (AMD EPYC, Intel Xeon).", "r²SCAN and HSE06 levels of a strained layer in VASP, 2 runs (4 to 32 atoms): 246 to 938 s each on 16 vCPUs (AMD EPYC, Intel Xeon).", "r²SCAN levels of a strained layer, without and with spin–orbit coupling, in VASP, 2 runs (4 to 32 atoms): 62 to 504 s each on 16 vCPUs (Intel Xeon).", "r²SCAN relaxation of the superlattice in VASP (128 atoms): 1,644 s on 60 vCPUs (AMD EPYC)."]}